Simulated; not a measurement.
{"formula": "FePd4Cu", "space_group": "Cmmm", "property": "relaxed structure and formation energy", "method": {"name": "r²SCAN", "program": "dft", "known_error": "On magnetic metals in our tests, it missed measured formation enthalpies by 0.08 eV per atom and volumes by 2% on average. Its competing phases and elements may have used one too. Put on one zero, their energies agreed within 0.13 meV per atom in nine of ten, but about one magnetic run in fifty ended in another state."}, "notes": ["A learned potential took the relaxation's first steps, and DFT finished it. No distortion of lower symmetry was looked for, except any that an order of spins or orbitals brings, so the crystal may be unstable against one.", "The hull is built from a list of measured and predicted phases of these elements, in the same method. Most of those were relaxed by a learned potential and then loosely by DFT, which in a few left the potential's cell as it was.", "In our tests the cohesive energies of 22 transition metals missed by 0.4 eV per atom on average, and a compound carries its elements' errors in proportion.", "The states at the Fermi level are averaged over about 0.1 eV.", "A label such as Pd1 counts that element's sites, in the structure's order.", "The formation energy is relative to ferromagnetic bcc Fe, fcc Pd (ferromagnetic in r²SCAN, unlike the real metal; the moments lower that metal by about 10 meV per Pd atom) and fcc Cu.", "Our list of phases has no other structure of this formula, so none was compared.", "r²SCAN puts the magnetic metals Cr, Fe and Co too low in energy beside many of their compounds, so one that has been made can seem unstable, most of all where that element is among its competing phases. In our tests, the formation energies of CoSb, Co₂P, Zr₂Co, HfCo₂, FeGe, FeSi and Cr₃Si lay about 0.1 to 0.2 eV per atom above measured ones, but those of Pt's alloys with Cr or Fe (CrPt₃, FePt, FePt₃ and Fe₃Pt) lay about as far below.", "r²SCAN can give a metal moments that are too large, or that the real one lacks, and can choose the wrong order."], "structure": {"cell": {"a": 3.944, "b": 10.829, "c": 3.933}, "sites": [["Fe", "2a", 0, 0, 0], ["Pd", "4i", 0, 0.3439, 0], ["Pd", "4j", 0, 0.1575, 0.5], ["Cu", "2c", 0.5, 0, 0.5]], "relaxed_in": "r²SCAN", "before_relaxation": {"source": "a guess, made by putting other elements into another crystal's structure, and relaxing or resizing it with learned potentials", "space_group": "Cmmm", "cell": {"a": 3.939, "b": 10.849, "c": 3.941}, "sites": [["Fe", "2a", 0, 0, 0], ["Pd", "4i", 0, 0.3443, 0], ["Pd", "4j", 0, 0.1575, 0.5], ["Cu", "2c", 0.5, 0, 0.5]]}}, "values": {"formation_energy_eV_per_atom": -0.161, "energy_above_hull_meV_per_atom": 0, "cohesive_energy_eV_per_atom": 4.32, "band_gap_eV": 0.0, "states_at_fermi_level_per_eV_per_atom": 0.49, "unenhanced_sommerfeld_coefficient_mJ_per_K2_per_mol_of_atoms": 1.16, "density_g_per_cm3": 10.78, "volume_Å3_per_atom": 14.0, "magnetic_order": "ferromagnetic", "kind_of_order_is_decided_in_this_method": true, "net_moment_μB_per_formula_unit": 4.49, "dimensions_of_bonding": 3, "is_polar": false, "nearest_neighbours_Å": {"Pd–Cu": 2.59, "Fe–Pd": 2.6}, "neighbours": {"Fe": "8 Pd at 2.60 Å and 4 Cu at 2.78 Å [cuboctahedron]", "Pd1": "2 Cu at 2.59 Å, 2 Fe at 2.60 Å and 8 Pd (4 at 2.78, 2 at 2.82 and 2 at 2.83 Å) [cuboctahedron]", "Pd2": "2 Fe at 2.60 Å, 2 Cu at 2.61 Å and 8 Pd (4 at 2.78, 2 at 2.81 and 2 at 2.82 Å) [cuboctahedron]", "Cu": "8 Pd (4 at 2.59 and 4 at 2.61 Å) and 4 Fe at 2.78 Å [cuboctahedron]"}, "shortest_distances_of_other_pairs_Å": {"Fe–Fe": 3.93, "Cu–Cu": 3.93}, "lowest_mixture_of_other_formulas": [{"formula": "Fe2Pd7", "space_group": "Fmmm", "share_of_atoms": 0.6, "formation_energy_eV_per_atom": -0.157, "structure_is_by_analogy": true}, {"formula": "FePd6Cu5", "space_group": "Cmmm", "share_of_atoms": 0.4, "formation_energy_eV_per_atom": -0.155, "structure_is_from": "Alexandria"}], "energy_above_that_mixture_meV_per_atom": -5}, "notes_on_the_results": {"notes": ["The relaxed crystal is itself among the listed phases, one built by analogy with a form of Pd₄CuGa."]}, "run_times": {"relaxation_and_ground_state": ["The learned potential PET-OMat, first guess at the structure, which DFT may not use (6 atoms): 9 s on 4 vCPUs (AMD EPYC).", "r²SCAN single point, 9 runs (6 atoms): from 9 s (120 k-points, spin-polarised) to 39 s (972 k-points, spin-polarised) on 4 vCPUs (AMD EPYC), summing to 3.3 min.", "r²SCAN single point, 8 runs (spin-polarised): from 10 s (12 atoms, 270 k-points, light settings) to 69 s (24 atoms, 280 k-points) on 16 vCPUs (AMD EPYC), summing to 3.1 min.", "r²SCAN relaxation, 3 runs (spin-polarised): from 14 s (6 atoms, 480 k-points, 5 steps) to 65 s (24 atoms, 280 k-points, 4 steps) on 16 vCPUs (AMD EPYC), summing to 1.8 min.", "r²SCAN single point with band energies (6 atoms, 1,120 k-points, bands at 375 k-points, spin-polarised): 22 s on 16 vCPUs (AMD EPYC).", "Together these used 98 vCPU-minutes."]}}